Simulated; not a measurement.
{"formula": "CoCr2GeO6", "space_group": "R3", "property": "relaxed structure and formation energy", "method": {"name": "r²SCAN+U (U = 2.3 eV on Co and 1 eV on Cr)", "program": "dft", "known_error": "On oxides and halides with a U in our tests, it missed measured formation enthalpies by 0.03 eV per atom and volumes by 1% on average. Its competing phases and elements may have used any of our builds. Put on one zero, their energies agreed within 0.13 meV per atom in nine of ten, but about one magnetic run in fifty ended in another state."}, "notes": ["A learned potential took the relaxation's first steps, and DFT finished it. No distortion of lower symmetry was looked for, except any that an order of spins or orbitals brings, so the crystal may be unstable against one.", "The hull is built from a list of measured and predicted phases of these elements, in the same method. Most of those were relaxed by a learned potential and then loosely by DFT, which in a few left the potential's cell as it was.", "The energies of the metals with a U, and of O₂, F₂ and Cl₂, each have a shift that is fitted to measured formation enthalpies.", "A label such as Cr1 counts that element's sites, in the structure's order.", "The formation energy is relative to Co's fitted energy, Cr's fitted energy, diamond Ge and O₂'s fitted energy.", "Our list of phases has no other structure of this formula, so none was compared.", "In our tests on oxides, the gap in r²SCAN with a U missed measured ones by 0.5 eV on average, and was about as often too wide as too narrow.", "r²SCAN+U can choose the wrong magnetic order, or give one to a crystal that really has none."], "caution": "Some of these results are doubtful; see the notes after them.", "structure": {"cell": {"a": 5.001, "c": 13.558}, "sites": [["Co", "3a", 0, 0, 0], ["Cr", "3a", 0, 0, 0.2075], ["Cr", "3a", 0, 0, 0.7106], ["Ge", "3a", 0, 0, 0.5111], ["O", "9b", 0.0087, 0.354, 0.7823], ["O", "9b", 0.0503, 0.682, 0.2751]], "relaxed_in": "r²SCAN+U (U = 2.3 eV on Co and 1 eV on Cr)", "before_relaxation": {"source": "a calculated one from the Alexandria database", "space_group": "R3", "cell": {"a": 5.078, "c": 13.772}, "sites": [["Co", "3a", 0, 0, 0], ["Cr", "3a", 0, 0, 0.208], ["Cr", "3a", 0, 0, 0.7107], ["Ge", "3a", 0, 0, 0.5107], ["O", "9b", 0.0101, 0.3567, 0.7819], ["O", "9b", 0.0484, 0.6782, 0.2748]]}}, "values": {"formation_energy_eV_per_atom": -2.015, "energy_above_hull_meV_per_atom": 51, "band_gap_eV": 2.78, "gap_is_direct": false, "least_direct_gap_eV": 2.83, "density_g_per_cm3": 5.62, "volume_Å3_per_atom": 9.79, "magnetic_order": "ferrimagnetic", "kind_of_order_is_decided_in_this_method": true, "net_moment_μB_per_formula_unit": 3.0, "dimensions_of_bonding": 3, "is_polar": true, "nearest_neighbours_Å": {"Ge–O": 1.86, "Cr–O": 1.96, "Co–O": 2.0}, "neighbours": {"Co": "6 O (3 at 2.00 and 3 at 2.24 Å) [CoO₆ octahedron, uneven bonds, angles 76 to 105°]", "Cr1": "6 O (3 at 1.96 and 3 at 2.02 Å) [CrO₆ octahedron, angles 81 to 100°]", "Cr2": "6 O (3 at 2.00 and 3 at 2.01 Å) [CrO₆ octahedron, angles 78 to 98°]", "Ge": "6 O (3 at 1.86 and 3 at 1.96 Å) [GeO₆ octahedron, angles 80 to 101°]", "O1": "1 Ge at 1.86 Å, 2 Cr at 2.00 and 2.02 Å and 1 Co at 2.24 Å", "O2": "2 Cr at 1.96 and 2.01 Å, 1 Ge at 1.96 Å and 1 Co at 2.00 Å"}, "shortest_distances_of_other_pairs_Å": {"Cr–Ge": 2.71, "Co–Cr": 2.81, "Co–Ge": 3.58, "Cr–Cr": 3.64}, "lowest_mixture_of_other_formulas": [{"formula": "CoCr2O4", "space_group": "Fd-3m", "share_of_atoms": 0.7, "formation_energy_eV_per_atom": -2.13, "structure_is_from": "the Materials Project"}, {"formula": "GeO2", "space_group": "P4_2/mnm", "share_of_atoms": 0.3, "formation_energy_eV_per_atom": -1.917, "structure_is_from": "the Materials Project"}], "energy_above_that_mixture_meV_per_atom": 51}, "notes_on_the_results": {"notes": ["Through its 6 O, Co shares a face with 1 Cr, edges with 3 Cr, and corners with 3 Cr and 6 Ge. Through its 6 O, Cr1 shares a face with 1 Co, edges with 3 Ge, and corners with 3 Co and 6 Cr (Cr–O–Cr 130 to 137°). Through its 6 O, Cr2 shares a face with 1 Ge, edges with 3 Co, and corners with 6 Cr (Cr–O–Cr 130 to 137°) and 3 Ge. Through its 6 O, Ge shares a face with 1 Cr, edges with 3 Cr, and corners with 6 Co and 3 Cr.", "Occupations of the d shells' natural orbitals, out of 1 for each spin, with U = 2.3 eV on Co and 1 eV on Cr: Co, majority 1.00 × 3, 0.99 × 2 and minority 0.99 × 2, 0.12 × 2, 0.05; Cr1, majority 0.98 × 3, 0.31 × 2 and minority 0.23 × 2, 0.09 × 2, 0.08; Cr2, majority 0.98 × 3, 0.31 × 2 and minority 0.23 × 2, 0.09, 0.08 × 2.", "The electrons with a U may settle in several states, and this is the lowest that a search found in this cell.", "The band gap is indirect, from a point near k = (0.52, −0.21, 1.16) to the zone-boundary point k = (0, 0.5, 1). Both edges of the gap belong to the majority spin. The least direct gap within one spin lies at a point near k = (0.49, −0.47, 0.87). Here k is in the reciprocal axes of the conventional cell."]}, "run_times": {"relaxation_and_ground_state": ["The learned potential PET-OMat, first guess at the structure, which DFT may not use (10 atoms): 12 s on 4 vCPUs (AMD EPYC).", "r²SCAN+U single point, 18 runs: from 6 s (10 atoms, 98 k-points, light settings) to 36 s (10 atoms, 432 k-points, spin-polarised) on 4 vCPUs, summing to 3.9 min.", "r²SCAN+U single point, 8 runs (20 atoms, spin-polarised, light settings): from 8 s to 15 s (both of those: 64 k-points) on 16 vCPUs (AMD EPYC), summing to 93 s.", "r²SCAN+U search for the lowest filling of the orbitals, 2 runs (10 atoms, 3×3×3 k-mesh, spin-polarised, light settings): 8 to 41 s each on 4 vCPUs (AMD EPYC).", "r²SCAN+U relaxation, 2 runs (10 atoms, 98 k-points, spin-polarised): 8 s (7 steps) and 10 s (5 steps) on 16 vCPUs (AMD EPYC).", "r²SCAN+U single point with band energies, 3 runs (10 atoms, 432 k-points, spin-polarised): from 10 s (bands at 15 k-points) to 18 s (bands at 92 k-points) on 16 vCPUs (AMD EPYC), summing to 39 s.", "Together these used 60 vCPU-minutes."]}}